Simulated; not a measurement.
{"formula": "Hf3Zr3MnBi2", "space_group": "P-62m", "property": "relaxed structure and formation energy", "method": {"name": "r²SCAN", "program": "our DFT code", "known_error": "On magnetic metals in our tests, it missed measured formation enthalpies by 0.08 eV per atom and volumes by 2% on average. Its competing phases and elements may have used any of our builds. Put on one zero, their energies agreed within 0.13 meV per atom in nine of ten, but about one magnetic run in fifty ended in another state."}, "notes": ["A learned potential took the relaxation's first steps, and DFT finished it. No distortion of lower symmetry was looked for, except any that an order of spins or orbitals brings, so the crystal may be unstable against one.", "The values with spin–orbit coupling rest on a further run, with no atom moved and the spins started along c. All the others leave it out. In our tests on six compounds, our DFT code and VASP differed by 0.01 eV per atom on average in the coupling's effect on the formation energy.", "The hull is built from a list of measured and predicted phases of these elements, in the same method. Most of those were relaxed by a learned potential and then loosely by DFT, which in a few left the potential's cell as it was.", "In our tests the cohesive energies of 22 transition metals missed by 0.4 eV per atom on average, and a compound carries its elements' errors in proportion.", "Without spin–orbit coupling, which lowers free atoms of Tl, Pb, Bi and Po, the cohesive energy is too high.", "The states at the Fermi level are averaged over about 0.1 eV.", "Our list of phases has no other structure of this formula, so none was compared.", "r²SCAN can give a metal moments that are too large, or that the real one lacks, and can choose the wrong order."], "values": {"formation_energy_eV_per_atom": -0.317, "energy_above_hull_meV_per_atom": 0, "cohesive_energy_eV_per_atom": 5.2, "band_gap_eV": 0.0, "states_at_fermi_level_per_eV_per_atom": 0.46, "unenhanced_sommerfeld_coefficient_mJ_per_K2_per_mol_of_atoms": 1.08, "density_g_per_cm3": 10.64, "volume_Å3_per_atom": 22.23, "magnetic_order": "antiferromagnetic", "kind_of_order_is_decided_in_this_method": true, "net_moment_μB_per_formula_unit": 0.0, "formation_energy_with_spin_orbit_eV_per_atom": -0.298, "band_gap_with_spin_orbit_eV": 0.0, "states_at_fermi_level_with_spin_orbit_per_eV_per_atom": 0.47, "dimensions_of_bonding": 3, "is_polar": false, "nearest_neighbours_Å": {"Hf–Mn": 2.64, "Hf–Bi": 3.05, "Zr–Mn": 3.05}, "neighbours": {"Hf": "2 Mn at 2.64 Å (92° apart), 2 Bi at 3.05 Å, 2 Hf at 3.17 Å and 6 Zr (4 at 3.27 and 2 at 3.48 Å)", "Zr": "1 Mn at 3.05 Å, 4 Bi at 3.06 Å and 6 Hf (4 at 3.27 and 2 at 3.48 Å)", "Mn": "6 Hf at 2.64 Å and 3 Zr at 3.05 Å", "Bi": "3 Hf at 3.05 Å and 6 Zr at 3.06 Å"}, "shortest_distances_of_other_pairs_Å": {"Zr–Zr": 3.81, "Mn–Mn": 3.81, "Bi–Bi": 3.81}, "lowest_mixture_of_other_formulas": [{"formula": "Zr4MnBi2", "space_group": "I4/mcm", "share_of_atoms": 0.583, "formation_energy_eV_per_atom": -0.409, "structure_is_by_analogy": true}, {"formula": "Hf", "share_of_atoms": 0.222}, {"formula": "Hf4MnBi2", "space_group": "I4/mcm", "share_of_atoms": 0.194, "formation_energy_eV_per_atom": -0.307, "structure_is_by_analogy": true}], "energy_above_that_mixture_meV_per_atom": -19}, "structure": {"cell": {"a": 7.791, "c": 3.806}, "sites": [["Hf", "3f", 0.2348, 0, 0], ["Zr", "3g", 0.6083, 0, 0.5], ["Mn", "1b", 0, 0, 0.5], ["Bi", "2c", "1/3", "2/3", 0]], "relaxed_in": "r²SCAN", "before_relaxation": {"source": "a calculated one from the Open Quantum Materials Database", "space_group": "P-62m", "cell": {"a": 7.891, "c": 3.68}, "sites": [["Hf", "3f", 0.2326, 0, 0], ["Zr", "3g", 0.6108, 0, 0.5], ["Mn", "1b", 0, 0, 0.5], ["Bi", "2c", "1/3", "2/3", 0]]}}, "notes_on_the_results": {"notes": ["The formation energy is relative to hcp Hf, ω-Zr (lower in r²SCAN than its usual form), antiferromagnetic δ-Mn (lower in r²SCAN than its usual form) and rhombohedral Bi.", "The relaxed crystal is itself among the listed phases, one from OQMD."]}, "run_times": {"relaxation_and_ground_state": ["The learned potential PET-OMat, first guess at the structure, which DFT may not use (9 atoms): 9 s on 4 vCPUs (AMD EPYC).", "Our DFT code, r²SCAN single point, 8 runs (9 atoms): from 15 s (63 k-points, spin-polarised) to 65 s (637 k-points, spin-polarised) on 4 vCPUs (AMD EPYC), summing to 4.8 min.", "Our DFT code, r²SCAN single point, 7 runs (spin-polarised): from 18 s (18 atoms, 5×5×5 k-mesh, light settings) to 2.3 min (36 atoms, 120 k-points, light settings) on 16 vCPUs, summing to 7.4 min.", "Our DFT code, r²SCAN relaxation, 2 runs (spin-polarised): 28 s (9 atoms, 250 k-points, 6 steps) and 49 s (18 atoms, 120 k-points, 5 steps) on 16 vCPUs (AMD EPYC).", "Our DFT code, r²SCAN single point with band energies (18 atoms, 312 k-points, bands at 128 k-points, spin-polarised): 2.2 min on 16 vCPUs (AMD EPYC).", "Our DFT code, r²SCAN single point with density of states (18 atoms, 64 k-points, 512-point k-mesh for the density of states, spin-polarised): 54 s on 16 vCPUs (AMD EPYC).", "Our DFT code, r²SCAN+SOC single point with density of states (18 atoms, 64 k-points, 512-point k-mesh for the density of states): 3.1 min on 16 vCPUs (AMD EPYC).", "Together these used 4.3 vCPU-hours."]}}